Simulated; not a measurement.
{"formula": "RbOsF6", "space_group": "R-3", "property": "magnetic ground state among collinear orders", "method": {"name": "r²SCAN", "program": "dft", "known_error": "On insulators without a U in our tests, it told rightly whether a magnet has a net moment or is an antiferromagnet in 124 of 135, missed measured ordered moments by 0.4 μB on average, and gave an order to 9 of 22 that really have none. Its competing phases and elements may have used any of our builds. Put on one zero, their energies agreed within 0.13 meV per atom in nine of ten, but about one magnetic run in fifty ended in another state."}, "notes": ["The moments are spins alone, and a site's is that within a sphere whose radius is about 0.4 of its atom's shortest bond. That holds only a third to three quarters of a 4d or 5d ion's spin.", "The values with spin–orbit coupling rest on a further run, with no atom moved and the spins started along c. All the others leave it out.", "With spin–orbit coupling a gap in r²SCAN is usually too narrow, so it needn't be nearer the real one than the gap without.", "The magnetic orders were compared without spin–orbit coupling, which is strong on Os, and can change which is lowest."], "caution": "Some of these results are doubtful; see the notes after them.", "values": {"magnetic_order": "antiferromagnetic", "kind_of_order_is_decided_in_this_method": true, "net_moment_μB_per_formula_unit": 0.0, "site_moments_μB": {"Os": [1.42, -1.42], "F": [0.12, -0.12]}, "with_spin_orbit": {"sizes_of_spin_moments_μB": {"Os": 1.37}}, "without_it_on_the_same_k_points": {"sizes_of_spin_moments_μB": {"Os": 1.41}}, "list_of_orders": [{"order": "the ground state's order (spins opposed in all of the Os–Os pairs at 5.07 Å)", "energy_meV_per_magnetic_atom": -1.0}, {"order": "spins opposed in 2/3 of the Os–Os pairs at 5.07 Å", "energy_meV_per_magnetic_atom": -0.7}, {"order": "spins opposed in half of the Os–Os pairs at 5.07 Å", "energy_meV_per_magnetic_atom": -0.5}, {"order": "spins opposed in 1/3 of the Os–Os pairs at 5.07 Å", "energy_meV_per_magnetic_atom": -0.4}, {"order": "parallel spins", "energy_meV_per_magnetic_atom": 0}]}, "structure": {"cell": {"a": 7.595, "c": 7.619}, "sites": [["Rb", "3a", 0, 0, 0], ["Os", "3b", 0, 0, 0.5], ["F", "18f", 0.0575, 0.223, 0.6468]], "relaxed_in": "r²SCAN", "starting_structure": "a calculated one, made by putting other elements into a structure from the Materials Project or the Crystallography Open Database and relaxing it with the learned potential PET-OMat"}, "ground_state": {"method": "r²SCAN", "program": "dft", "energy_above_hull_meV_per_atom": 0}, "notes_on_the_results": {"notes": ["By their coarse meshes of k-points, the list's energies can be several meV off.", "Spins are opposed in all of the Os–Os pairs at 5.07 Å and in none at 6.71 Å. The spins form alternating (001) layers, 2.5 Å apart.", "This is the lowest state found from six collinear starts. The list's distances and energies, per Os, are from rougher runs with fewer k-points, on the structure relaxed from parallel spins. With the full k-points, and relaxed only where that promised a gain, this state lies 1.0 meV per Os below parallel spins. Relaxing this order promised next to no gain, so its structure is the one to which the parallel start relaxed. The list leaves out the state without moments, which lies at +1635.", "Without a U, the gap in r²SCAN of a compound with moments on an open d shell can be several times too narrow."]}}